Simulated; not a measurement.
{"formula": "BaMn2PN", "space_group": "Cmcm", "property": "electric field gradients and quadrupole couplings", "method": {"name": "r²SCAN", "program": "dft", "known_error": "In our tests on 74 crystals, none a known magnet or with a U, 83 quadrupole couplings lay typically 10% from the measured ones, but small ones can be far off, and in four salts with nearly degenerate d orbitals Fe's Mössbauer splittings were mostly 1.6 to 3 times too large."}, "notes": ["The gradients are for atoms at rest. Vzz is the tensor's principal value of largest size. A coupling is the size of eQVzz/h, for the isotope's tabulated quadrupole moment Q (Stone, IAEA, INDC(NDS)-0833, 2021).", "The gradients are those of the magnetic state, whose order, uneven filling of the orbitals or slight distortion can give a site a gradient or an asymmetry that the structure's symmetry forbids. Where it makes a site's atoms differ, the largest is given. An NQR line leaves out the hyperfine field of that order, which would split it.", "The remaining notes are on the crystal's structure and ground state.", "r²SCAN can choose the wrong magnetic order, or give one to a crystal that really has none."], "caution": "Some of these results are doubtful; see the notes after them.", "values": {"sites": {"Ba": {"Vzz_1e21_V_per_m2": -5.85, "asymmetry": 0.38, "isotope": "137Ba", "quadrupole_coupling_size_MHz": 33.4, "highest_NQR_line_MHz": 17.1}, "Mn": {"Vzz_1e21_V_per_m2": 5.85, "asymmetry": 0.32, "Vzz_axis": "at 76° to its shortest bond (to N)", "isotope": "55Mn", "quadrupole_coupling_size_MHz": 46.7, "highest_NQR_line_MHz": 13.7}, "P": {"Vzz_1e21_V_per_m2": -0.88, "asymmetry": 0.99}, "N": {"Vzz_1e21_V_per_m2": 0.128, "asymmetry": 0.12, "isotope": "14N", "quadrupole_coupling_size_MHz": 0.063, "highest_NQR_line_MHz": 0.049}}}, "structure": {"cell": {"a": 5.493, "b": 12.582, "c": 5.423}, "sites": [["Ba", "4c", 0, 0.2471, 0.25], ["Mn", "8e", 0.2676, 0, 0], ["P", "4c", 0, 0.8856, 0.25], ["N", "4c", 0, 0.5633, 0.25]], "relaxed_in": "r²SCAN", "starting_structure": "a calculated one from the Alexandria database"}, "ground_state": {"method": "r²SCAN", "program": "dft", "energy_above_hull_meV_per_atom": 24, "magnetic_order": "antiferromagnetic"}, "notes_on_the_results": {"notes": ["By Löwdin's projections, Mn's d orbitals hold 5.55 electrons, and dxy + dx²−y² − (dxz + dyz)/2 − dz² is +0.07, with z along the axis of Vzz. These counts move charge from anions to cations, so they compare only between sites with like neighbours, and to about 0.03 electron. A positive imbalance makes Vzz more positive, but uneven p orbitals, which aren't counted, often outweigh it.", "Where the asymmetry is near 1, Vzz's sign and axis say little.", "The remaining notes are on the crystal's structure and ground state.", "Without a U, the gap in r²SCAN of a compound with moments on an open d shell can be several times too narrow."]}, "run_times": {"this_property": ["r²SCAN single point with electric field gradients (10 atoms, 200 k-points, spin-polarised): 54 s on 4 vCPUs (AMD EPYC).", "r²SCAN single point (10 atoms, 200 k-points, spin-polarised): 66 s on 4 vCPUs (AMD EPYC).", "Together these used 8.0 vCPU-minutes."]}}